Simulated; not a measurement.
{"formula": "Rb2RhSe2", "space_group": "Immm", "property": "magnetic ground state among collinear orders", "method": {"name": "r²SCAN+rVV10", "program": "dft", "known_error": "On insulators without a U in our tests, it told rightly whether a magnet has a net moment or is an antiferromagnet in 124 of 135, missed measured ordered moments by 0.4 μB on average, and gave an order to 9 of 22 that really have none. Its competing phases and elements may have used any of our builds. Put on one zero, their energies agreed within 0.13 meV per atom in nine of ten, but about one magnetic run in fifty ended in another state."}, "notes": ["The moments are spins alone, and a site's is that within a sphere whose radius is about 0.4 of its atom's shortest bond.", "Without a U, the gap in r²SCAN+rVV10 of a compound with moments on an open d shell can be several times too narrow."], "caution": "Some of these results are doubtful; see the notes after them.", "structure": {"cell": {"a": 3.775, "b": 7.622, "c": 9.984}, "sites": [["Rb", "4i", 0, 0, 0.3094], ["Rh", "2b", 0, 0.5, 0.5], ["Se", "4g", 0, 0.2095, 0]], "relaxed_in": "r²SCAN+rVV10", "starting_structure": "a calculated one from the Alexandria database"}, "values": {"magnetic_order": "antiferromagnetic", "kind_of_order_is_decided_in_this_method": false, "net_moment_μB_per_formula_unit": 0.0, "site_moments_μB": {"Rh": [0.53, -0.53], "Se": [0.07, -0.07]}, "list_of_orders": [{"order": "parallel spins (0.6 μB on Rh)", "energy_meV_per_magnetic_atom": 0}, {"order": "spins opposed in none of the Rh–Rh pairs at 3.77 Å and all at 6.56 Å (0.6 μB on Rh)", "energy_meV_per_magnetic_atom": 0.7}, {"order": "spins opposed in none of the Rh–Rh pairs at 3.77 Å and half at 6.56 Å (0.6 μB on Rh)", "energy_meV_per_magnetic_atom": 1.8}, {"order": "the ground state's order (spins opposed in half of the Rh–Rh pairs at 3.77 Å and 1/4 at 6.56 Å)", "energy_meV_per_magnetic_atom": 7.3}]}, "ground_state": {"method": "r²SCAN+rVV10", "program": "dft", "energy_above_hull_meV_per_atom": 52}, "notes_on_the_results": {"notes": ["By their coarse meshes of k-points, the list's energies can be several meV off.", "The magnetic order is undecided, since the lowest states are too close to rank with confidence. One of them has a net moment of 1.0 μB per formula unit, and the values are for another. Spins are opposed in half of the Rh–Rh pairs at 3.77 Å. The spins form (110) layers 3.4 Å apart, two up and two down.", "This is the lowest state found from six collinear starts. The list's distances and energies, per Rh, are from rougher runs with fewer k-points, on the structure relaxed from parallel spins. With the two compared states relaxed and with the full k-points, this state lies 1.0 meV per Rh below parallel spins. The gap depends on the order: in r²SCAN+rVV10 and on the same k-points, another state, with a net moment of 1.0 μB per formula unit, has no gap. The list leaves out the state without moments, which lies at +66. In the list, the states at 0 and +1.8 are metals.", "In its magnetic order, a distortion strains the crystal by up to 0.4% and shifts atoms by up to 0.01 Å, which is averaged out in the structure that is given. Before that averaging, Rh has 4 Se at 2.45 to 2.50 Å.", "The ground state leaves out spin–orbit coupling, which is strong on Rh, and can change or remove the moments, and with them the order and any gap."]}}